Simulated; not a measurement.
{"formula": "SrTiO3", "space_group": "P2_1/m", "property": "elastic stiffness", "method": {"name": "r²SCAN, from the stresses under strains of about 1% with the atoms relaxed, at 0 K", "program": "dft", "known_error": "In our tests of r²SCAN on semiconductors and insulators without moments, the bulk modulus was typically 6% from the measured one (167 crystals), and the shear modulus 4%, mostly too high (57)."}, "notes": ["The constants are the independent ones, in Voigt's notation, with x along a and y in the plane of a and b.", "The first three moduli are a polycrystal's, as Hill's means of Reuss's and Voigt's bounds, and they give the sound speeds and the Debye temperature. The hydrostatic bulk modulus is a single crystal's, in the limit of zero pressure. The minimum conductivity is Cahill's estimate of what vibrations alone would carry in the same solid fully disordered, at high temperature, and isn't the crystal's.", "An elastically stable crystal can still have unstable vibrations.", "The remaining notes are on the crystal's structure and ground state.", "In a wide-gap oxide of Ti, V, Nb, Ta, Mo or W, the gap in r²SCAN is typically 0 to 15% below the measured edge of absorption, by our tests."], "caution": "The crystal's structure or ground state is in some doubt; see the notes after the results.", "structure": {"cell": {"a": 5.807, "b": 3.863, "c": 7.85, "beta": 111.88}, "sites": [["Sr", "2e", 0.0531, 0.25, 0.3073], ["Ti", "2e", 0.4811, 0.25, 0.8385], ["O", "2e", 0.1928, 0.25, 0.6422], ["O", "2e", 0.5648, 0.25, 0.1097], ["O", "2e", 0.7456, 0.25, 0.7814]], "relaxed_in": "r²SCAN", "starting_structure": "a calculated one from the Open Quantum Materials Database"}, "values": {"bulk_modulus_GPa": 76.8, "shear_modulus_GPa": 33.8, "young_modulus_GPa": 88.4, "poisson_ratio": 0.31, "elastically_stable": true, "elastic_constants_GPa": {"C11": 110, "C12": 69.3, "C13": 49.3, "C22": 177, "C23": 76.5, "C33": 80.5, "C44": 44.7, "C55": 26.3, "C66": 65.3, "C15": -7.4, "C25": -3.4, "C35": 8.2, "C46": 0.6}, "density_g_per_cm3": 3.73, "hydrostatic_bulk_modulus_GPa": 69.3, "bulk_modulus_bounds_GPa": [69.3, 84.2], "shear_modulus_bounds_GPa": [28.8, 38.8], "universal_anisotropy_index": 1.9, "bulk_over_shear_modulus": 2.27, "young_moduli_along_x_y_z_GPa": [71.1, 95.8, 38.2], "linear_compressibilities_along_x_y_z_per_TPa": [4.74, -0.76, 10.4], "longitudinal_sound_speed_km_per_s": 5.72, "transverse_sound_speed_km_per_s": 3.01, "mean_sound_speed_km_per_s": 3.37, "debye_temperature_K": 395, "minimum_lattice_thermal_conductivity_W_per_m_K": 1.0}, "measured": ["Measured on SrTiO3 (Pm-3m): Debye temperature 515 K (from heat capacity below 9 K, on a single crystal).", "Measured on SrTiO3 (perovskite, cubic, Pm-3m): Debye temperature 689.6 K (298 K, from elastic constants, Hill average of single-crystal constants, ultrasonic pulse).", "Measured on SrTiO3 (Pm-3m): Debye temperature 433 K (oxygen-deficient, n-type).", "Measured on SrTiO3 (Pm-3m): Poisson's ratio 0.236.", "Measured on SrTiO3 (Pm-3m): Poisson's ratio 0.23.", "Measured on SrTiO3 (perovskite, Pm-3m): Poisson's ratio 0.226 (298 K, Hill average of single-crystal elastic constants, ultrasonic pulse).", "Measured on SrTiO3 (Pm-3m): Young's modulus 285 GPa.", "Measured on SrTiO3 (Pm-3m): Young's modulus 267 GPa.", "Measured on SrTiO3 (cubic perovskite, Pm-3m): bulk modulus 174 GPa (adiabatic).", "Measured on SrTiO3 (perovskite, Pm-3m): bulk modulus 174 GPa (isotropic aggregate).", "Measured on SrTiO3 (perovskite, Pm-3m): density 5.12 g/cm³ (from unit-cell volume).", "Measured on SrTiO3 (Pm-3m): density 5.12 g/cm³ (293 K).", "Measured on SrTiO3 (Pm-3m): density 5.1 g/cm³ (synthetic, specific gravity).", "Measured on SrTiO3 (perovskite, cubic, Pm-3m): longitudinal speed of sound 8.029 km/s (298 K, Hill average of single-crystal constants, ultrasonic pulse).", "Measured on SrTiO3 (perovskite, Pm-3m): longitudinal speed of sound 8.03 km/s (isotropic aggregate value).", "Measured on SrTiO3 (Pm-3m): shear modulus 115 GPa.", "Measured on SrTiO3 (Pm-3m): shear modulus 116.8 GPa.", "Measured on SrTiO3 (perovskite, cubic, Pm-3m): shear modulus 116.78 GPa (298 K, Hill average of single-crystal constants, ultrasonic pulse).", "Measured on SrTiO3 (perovskite, cubic, Pm-3m): transverse speed of sound 4.778 km/s (298 K, Hill average of single-crystal constants, ultrasonic pulse).", "Measured on SrTiO3 (perovskite structure, Pm-3m): transverse speed of sound 4.78 km/s (polycrystal)."], "ground_state": {"method": "r²SCAN", "program": "dft", "energy_above_hull_meV_per_atom": 82, "magnetic_order": "none"}, "notes_on_the_results": {"notes": ["The remaining notes are on the crystal's structure and ground state.", "The crystal lies 82 meV per atom above another structure of this formula, one from the Materials Project in space group I4/mcm."]}, "run_times": {"this_property": ["r²SCAN relaxation in a fixed cell for the elastic constants, 9 runs (10 atoms, 120 k-points): from 4 s (2 steps) to 21 s (5 steps) on 16 vCPUs (AMD EPYC), summing to 1.9 min."]}}